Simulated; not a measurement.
{"formula": "Ta2MnFe5B2", "space_group": "P4/mbm", "property": "Bader charges", "method": {"name": "r²SCAN, with Bader's analysis of the density", "program": "our DFT code", "known_error": "In our tests on over 100 crystals, our DFT code's and VASP's mean charges of an element differed by 0.01 e in the median, and by about 0.3 e at most, in perchlorates, where our DFT code's match a calculation with all the electrons."}, "notes": ["Sites are numbered by element in the order of the structure's list, and are given only where an element's atoms differ by 0.05 e or more.", "A Bader charge is not an oxidation state: in a salt it's usually smaller, and in an alloy it also counts how the atoms share the space.", "Our own script averages the atoms' charges, and gives any maximum of the density on a bond between two like atoms of a non-metal or metalloid to those atoms.", "Electrons between the atoms, as in an electride, count as an atom's unless the density has a maximum there.", "The values leave out spin–orbit coupling.", "The remaining notes are on the crystal's structure and ground state.", "r²SCAN puts the magnetic metals Cr, Fe and Co too low in energy beside many of their compounds, so one that has been made can seem unstable, most of all where that element is among its competing phases.", "r²SCAN can give a metal moments that are too large, or that the real one lacks, and can choose the wrong order."], "values": {"mean_charges_e": {"Ta": 1.3, "Mn": 0.27, "Fe": -0.24, "B": -0.83}, "charges_of_unlike_sites_e": {"Fe1": -0.19, "Fe2": -0.26}, "mean_basin_volumes_Å3": {"Ta": 12.7, "Mn": 11.2, "Fe": 11.2, "B": 8.3}}, "structure": {"cell": {"a": 8.501, "c": 3.023}, "sites": [["Ta", "4g", 0.1765, 0.6765, 0], ["Mn", "2a", 0, 0, 0], ["Fe", "2c", 0, 0.5, 0.5], ["Fe", "8j", 0.0669, 0.2179, 0.5], ["B", "4g", 0.3793, 0.8793, 0]], "relaxed_in": "r²SCAN", "starting_structure": "a calculated one from the Alexandria database"}, "ground_state": {"method": "r²SCAN", "program": "our DFT code", "energy_above_hull_meV_per_atom": 149, "magnetic_order": "antiferromagnetic"}, "run_times": {"this_property": ["Our DFT code, r²SCAN single point with Bader charges (20 atoms, 400 k-points, spin-polarised): 2.2 min on 16 vCPUs (AMD EPYC)."]}}